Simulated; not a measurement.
{"formula": "Cs2AgPuI6", "space_group": "C2/m", "property": "magnetic ground state among collinear orders", "method": {"name": "r²SCAN+rVV10", "program": "dft", "known_error": "On compounds of Ce, Yb and the actinides in our tests, it told rightly whether a magnet has a net moment or is an antiferromagnet in 29 of 41, and gave moments to 30 of 43 that have no magnetic order."}, "notes": ["The moments are spins alone, and a site's is that within a sphere whose radius is about 0.4 of its atom's shortest bond.", "The values with spin–orbit coupling rest on a further run, with no atom moved and the spins started along c. All the others leave it out. A small change in an actinide's spin doesn't show that the coupling matters little.", "A partly filled 5f shell has several states in r²SCAN, and a calculation can end in one that is up to 0.1 eV per atom above the lowest, with another gap and another ranking of the magnetic orders. An order of the 5f electrons can distort a crystal far more here than it really does: in our tests it strained a cubic one by 3.5%.", "The moments on plutonium are the spins alone, without the orbital moment, which opposes the spin and is usually as large or larger. The real moments on plutonium, and their order, may be quite different, or they may vanish. With five 5f electrons plutonium's real moment is about 1 μB at most, and with six it is zero, so a larger spin here doesn't mean a larger real moment.", "r²SCAN puts the filled 5f levels of plutonium too high and the empty ones too low, so the real gap may be much wider than r²SCAN's, as it was by 1.5 to 2 eV in our tests of three dioxides.", "With spin–orbit coupling a gap in r²SCAN+rVV10 is usually too narrow, so it needn't be nearer the real one than the gap without."], "caution": "Some of these results are doubtful; see the notes after them.", "structure": {"cell": {"a": 14.445, "b": 8.383, "c": 7.047, "beta": 91.87}, "sites": [["Cs", "4i", 0.3346, 0, 0.2521], ["Ag", "2a", 0, 0, 0], ["Pu", "2c", 0, 0, 0.5], ["I", "4i", 0.1722, 0, 0.7706], ["I", "8j", 0.0869, 0.2593, 0.254]], "relaxed_in": "r²SCAN+rVV10", "starting_structure": "a calculated one from the Alexandria database"}, "values": {"magnetic_order": "ferromagnetic", "kind_of_order_is_decided_in_this_method": false, "net_moment_μB_per_formula_unit": 5.0, "magnetisation_T": 0.14, "site_moments_μB": {"Pu": 4.91}, "with_spin_orbit": {"sizes_of_spin_moments_μB": {"Pu": 4.74}, "net_spin_moment_μB_per_formula_unit": 4.86}, "without_it_on_the_same_k_points": {"sizes_of_spin_moments_μB": {"Pu": 4.91}, "net_spin_moment_μB_per_formula_unit": 5.0}, "list_of_orders_from_another_structure_or_filling": [{"order": "spins opposed in none of the Pu–Pu pairs at 7.10 Å and 2/3 at 8.33 Å", "energy_meV_per_magnetic_atom": -33}, {"order": "spins opposed in all of the Pu–Pu pairs at 7.10 Å and 2/3 at 8.33 Å", "energy_meV_per_magnetic_atom": -33}, {"order": "spins opposed in all of the Pu–Pu pairs at 7.10 Å and none at 8.33 Å", "energy_meV_per_magnetic_atom": -0.1}, {"order": "parallel spins", "energy_meV_per_magnetic_atom": 0}]}, "ground_state": {"method": "r²SCAN+rVV10", "program": "dft", "energy_above_hull_meV_per_atom": 0}, "notes_on_the_results": {"notes": ["By their coarse meshes of k-points, the list's energies can be several meV off.", "The crystal's relaxation began in space group P-3m1 with 10 atoms in the primitive cell, and didn't keep that symmetry.", "The magnetic order is undecided, since the lowest states are too close to rank with confidence. One of them has opposed spins and no net moment, and the values are for another.", "This is the lowest state found from four collinear starts. The list's distances and energies, per Pu, are from rougher runs with fewer k-points, on the structure to which parallel spins first relaxed. With the two compared states relaxed and with the full k-points, the best other state lies within 0.1 meV per Pu of it.", "Parallel spins gain 40 meV per Pu by a distortion that changes the crystal's symmetry, to which an opposed order led, and the comparison allows for that. Much of that gain may come from another filling of the f orbitals, and not from the atoms' moves.", "The list is from before parallel spins gained 40 meV per Pu, so its differences hold much of that gain, and aren't couplings of the spins."]}}